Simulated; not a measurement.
{"formula": "ZrCuIn", "space_group": "F-43m", "property": "Bader charges", "method": {"name": "r²SCAN, with Bader's analysis of the density", "program": "our DFT code", "known_error": "In our tests on over 100 crystals, our DFT code's and VASP's mean charges of an element differed by 0.01 e in the median, and by about 0.3 e at most, in perchlorates, where our DFT code's match a calculation with all the electrons."}, "notes": ["A Bader charge is not an oxidation state: in a salt it's usually smaller, and in an alloy it also counts how the atoms share the space.", "Our own script averages the atoms' charges, and gives any maximum of the density on a bond between two like atoms of a non-metal or metalloid to those atoms.", "Electrons between the atoms, as in an electride, count as an atom's unless the density has a maximum there."], "caution": "The crystal's structure or ground state is in some doubt; see the notes after the results.", "structure": {"cell": {"a": 6.201}, "sites": [["Zr", "4a", 0, 0, 0], ["Cu", "4c", 0.25, 0.25, 0.25], ["In", "4b", 0.5, 0.5, 0.5]], "relaxed_in": "r²SCAN", "starting_structure": "a calculated one from the Alexandria database"}, "values": {"mean_charges_e": {"Zr": 1.51, "Cu": -1.14, "In": -0.37}, "mean_basin_volumes_Å3": {"Zr": 16.3, "Cu": 18.9, "In": 24.4}}, "ground_state": {"method": "r²SCAN", "program": "our DFT code", "energy_above_hull_meV_per_atom": 6, "magnetic_order": "none"}, "notes_on_the_results": {"notes": ["The remaining notes are on the crystal's structure and ground state.", "Learned potentials relaxed some other structures of this formula and put them higher, and DFT didn't calculate them, so one may still be lower.", "The ground state's bands, in r²SCAN, touch or overlap only slightly, and that functional can close a real gap."]}, "run_times": {"this_property": ["Our DFT code, r²SCAN single point with Bader charges (3 atoms, 15×15×15 k-mesh): 10 s on 4 vCPUs (AMD EPYC)."]}}